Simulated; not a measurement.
{"formula": "Sr2Ag4InAl3", "space_group": "P-4m2", "property": "plasma frequency and Fermi velocity", "method": {"name": "r²SCAN", "program": "The DFT code and BoltzTraP2 26.3.1", "known_error": "In our tests on 28 metals, its plasma frequencies missed the measured ones by 13% in the median and were mostly too high, most of all in the magnets Fe and FeSn, at 1.7 and 2.6 times the measured."}, "notes": ["BoltzTraP2 interpolated the bands from 594 irreducible k-points. The sums over the Fermi surface are at 300 K, without spin–orbit coupling. The plasma frequency is Drude's, unscreened. All electrons are taken to have one mean free path λ, which isn't calculated. Correlations that make electrons heavier are left out."], "values": {"plasma_frequency_eV": 5.2, "rms_fermi_velocity_1e5_m_per_s": 7.28, "resistivity_times_mean_free_path_1e-16_ohm_m2": 13.9, "lowest_plasma_frequency_eV": 3.95, "highest_plasma_frequency_eV": 5.72, "resistivity_times_mean_free_path_along_best_axis_1e-16_ohm_m2": 11.2, "resistivity_times_mean_free_path_along_worst_axis_1e-16_ohm_m2": 26.4}, "structure": {"cell": {"a": 4.541, "c": 11.062}, "sites": [["Sr", "2g", 0, 0.5, 0.2451], ["Ag", "1a", 0, 0, 0], ["Ag", "1b", 0.5, 0.5, 0], ["Ag", "2g", 0, 0.5, 0.6454], ["In", "1c", 0.5, 0.5, 0.5], ["Al", "1d", 0, 0, 0.5], ["Al", "2g", 0, 0.5, 0.8821]], "relaxed_in": "r²SCAN", "starting_structure": "a calculated one from the Alexandria database"}, "ground_state": {"method": "r²SCAN", "program": "dft", "energy_above_hull_meV_per_atom": 72, "magnetic_order": "none"}, "notes_on_the_results": {"notes": ["The plasma frequency is 5.72 eV in the ab plane and 3.95 along c, with a root mean square of 5.20. On their own k-mesh, these sums have 0.45 states per eV and atom at the Fermi level.", "The resistivity times λ is 11.2 × 10⁻¹⁶ Ω m² in the ab plane and 26.4 along c, with a harmonic mean of 13.9."]}, "run_times": {"this_property": ["r²SCAN single point with band energies (10 atoms, 196 k-points, bands at 42 k-points): 23 s on 4 vCPUs (AMD EPYC).", "r²SCAN single point with band energies, 6 runs (10 atoms, 196 k-points): from 14 s (bands at 234 k-points) to 33 s (bands at 594 k-points) on 16 vCPUs (AMD EPYC), summing to 2.2 min.", "BoltzTraP2, band interpolation and Boltzmann transport, 4 runs (10 atoms, 8 bands): from 5 s (42 irreducible k-points) to 10 s (594 irreducible k-points) on 4 vCPUs (AMD EPYC), summing to 31 s.", "Together these used 39 vCPU-minutes."]}}